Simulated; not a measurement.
{"material": "amorphous Zn₄₉Ga₂₅Zr₂₀In₆ oxide", "family": "amorphous oxide semiconductors", "design": {"base": "Zn", "second": "In", "second_percent": 6, "third": "Ga", "third_percent": 25, "fourth": "Zr", "fourth_percent": 20}, "nominal_atomic_percent": {"Ga": 10.62, "In": 2.55, "O": 57.54, "Zn": 20.81, "Zr": 8.49}, "method": "One cell of this glass, which learned potentials quenched from the melt and DFT then relaxed. One cell's values scatter about the glass's. Springs kept the hot anions from pairing. So fast a quench leaves more disorder than a real glass has, and the composition may really crystallise or unmix. VASP then calculated the cells in r²SCAN+rVV10 at one k-point, without spin. A cell counts as relaxed if no force is over 0.15 eV/Å. A learned potential proposes how the ions follow a strain or a field, and directions in which it slides are pinned. That can leave one cell's modulus a fifth too high. The moduli are Voigt's averages, an upper bound. Neighbours are counted within 1.32 times the cation's usual distance to its three nearest anions, and their means are over the cations. The mean bond length averages each kind of bond's median. The formation energy is from the elements' crystals and molecules, whose runs had their own cutoff and k-meshes, with no correction. The electrons' responses are plain r²SCAN's. ε∞ is from our DFT code, by perturbation theory on a 3×3×3 mesh, with the cells as VASP had relaxed them. The ions' part of κ is VASP's, with Born charges from a finite field at one k-point. The spectrum is VASP's, of independent electrons on a 3×3×3 mesh, with the empty bands raised by HSE06's shift. Tauc's line is fitted where α is 30,000 to 200,000 per cm, and no gap is given where it ends well below the cells' lowest transitions. The index is at 633 nm, from our DFT code's ε∞, with that spectrum's dispersion.", "check_against_measurements": {"summary": "Against measurements on dense films and bulk glasses of oxides and oxynitrides, this method's mean error, and its root-mean-square error in a change, were: density 1% low and 5% (45 cases); Young's modulus 18% low and 21% (29 cases); index 1% high and 3% (34 cases); dielectric constant κ 3% low and 37% (76 cases); Tauc gap 13% low and 23% (31 cases, and 1 with no value). Over amorphous materials of all sorts, they were 1% high and 2% for 50 bond lengths, and 1% high and 13% for 53 coordination numbers. No formation energy or thermal conductivity was compared. Those cases had ε∞ from VASP's finite field at one k-point, so the index and κ with our DFT code's ε∞ haven't been compared with measurements.", "properties": {"density": {"bar": "met", "least_change_taken_as_resolved": "12%"}, "Young's modulus": {"bar": "missed, with an error in a change of 21% (23% among films), against a bar of 11% and 64% for predicting no change", "least_change_taken_as_resolved": "26%"}, "refractive index": {"bar": "missed, with an error in a change of 4.1% among films, against a bar of 3.5% and 19% for predicting no change", "least_change_taken_as_resolved": "7%"}, "dielectric constant κ": {"bar": "missed, with an error in a change of 37% (45% among films), against a bar of 15% and 90% for predicting no change", "least_change_taken_as_resolved": "57%"}, "mean bond length": {"bar": "missed, with an error in a change of 2.7% among films, against a bar of 2% and 22% for predicting no change", "least_change_taken_as_resolved": "4%"}, "mean coordination number": {"bar": "missed, with an error in a change of 13% (15% among films), against a bar of 10% and 69% for predicting no change", "least_change_taken_as_resolved": "17%"}}}, "atoms_in_the_cell": {"Ga": 10, "In": 2, "O": 57, "Zn": 21, "Zr": 9}, "density_g_per_cm3": 5.329, "youngs_modulus_gpa": 100.725, "mean_coordination": 4.571, "mean_bond_length_angstrom": 1.998, "formation_energy_ev_per_atom": -2.209, "static_dielectric_constant": 13.808, "refractive_index": 2.026, "bulk_modulus_gpa": 99.574, "shear_modulus_gpa": 37.826, "electronic_dielectric_constant": 3.965, "hse06_gap_between_levels_at_gamma_ev": 3.329, "failures": [], "structure_from_the_learned_potential": {"cubic_cell_side_angstrom": 10.812, "positions_angstrom": {"Ga": [[1.602, 5.769, 7.874], [1.511, 6.646, 3.841], [9.442, 10.362, 3.866], [4.033, 5.28, 2.854], [6.679, 10.44, 1.892], [5.741, 2.299, 7.347], [5.535, 8.492, 6.862], [1.944, 3.827, 9.883], [8.132, 6.336, 1.083], [5.457, 0.186, 4.817]], "In": [[1.424, 3.326, 2.55], [8.154, 8.544, 9.157]], "O": [[9.206, 1.755, 0.503], [1.403, 1.854, 7.054], [9.382, 8.948, 5.069], [4.039, 9.376, 7.451], [9.544, 1.766, 8.307], [7.362, 7.59, 10.794], [10.33, 4.202, 2.779], [1.303, 4.564, 0.675], [10.743, 6.616, 4.851], [2.087, 8.08, 10.365], [7.778, 3.033, 3.232], [9.123, 0.792, 5.244], [6.77, 3.702, 6.419], [2.341, 1.57, 2.033], [1.567, 2.354, 4.436], [4.667, 6.626, 4.003], [9.695, 3.337, 5.702], [2.279, 5.141, 6.325], [5.045, 6.635, 6.89], [2.987, 9.528, 2.89], [3.665, 0.41, 5.14], [0.52, 4.442, 8.743], [6.268, 5.21, 8.904], [3.992, 6.064, 1.213], [5.663, 8.918, 2.083], [4.816, 7.769, 9.796], [7.253, 7.791, 7.397], [6.546, 5.955, 1.901], [6.508, 1.198, 5.941], [10.308, 9.546, 7.573], [2.841, 2.298, 10.018], [1.331, 7.152, 2.083], [9.317, 6.902, 2.297], [1.823, 10.428, 8.629], [5.906, 0.787, 3.127], [1.177, 10.341, 5.503], [2.295, 7.777, 5.06], [7.547, 10.365, 8.214], [4.782, 0.875, 8.362], [5.103, 4.002, 3.565], [9.946, 7.38, 9.793], [8.599, 4.733, 0.213], [1.088, 7.509, 7.751], [7.916, 5.833, 4.971], [6.636, 0.32, 0.182], [8.897, 5.196, 7.837], [5.739, 9.195, 5.115], [0.845, 10.187, 0.417], [6.722, 2.327, 9.03], [9.406, 10.04, 10.092], [3.992, 2.545, 6.805], [2.856, 5.398, 9.257], [8.432, 10.175, 2.372], [3.87, 10.592, 0.0], [2.324, 4.993, 3.503], [0.148, 0.062, 3.029], [5.592, 2.976, 0.621]], "Zn": [[4.591, 6.137, 8.791], [6.454, 5.447, 3.803], [8.615, 10.201, 6.66], [4.457, 8.538, 3.694], [3.61, 6.39, 5.671], [9.911, 3.517, 7.659], [0.261, 0.657, 8.104], [2.351, 6.33, 0.287], [9.961, 0.037, 1.155], [10.78, 5.805, 1.667], [9.819, 4.897, 4.579], [2.175, 0.756, 0.256], [1.933, 8.913, 1.423], [6.761, 3.993, 10.277], [9.724, 5.51, 9.548], [8.904, 7.33, 4.123], [2.53, 3.303, 5.871], [5.893, 2.664, 2.47], [8.984, 3.232, 1.66], [0.133, 1.656, 5.552], [3.587, 9.23, 9.394]], "Zr": [[0.436, 8.94, 9.475], [8.22, 0.957, 9.653], [4.929, 1.375, 10.29], [7.136, 5.657, 7.122], [0.549, 8.512, 6.026], [3.14, 0.566, 7.168], [2.1, 0.305, 3.705], [5.488, 7.425, 0.807], [7.878, 2.54, 5.122]]}}, "structure_relaxed_by_dft": {"cubic_cell_side_angstrom": 10.791, "positions_angstrom": {"Ga": [[1.598, 5.767, 7.853], [1.522, 6.639, 3.846], [9.418, 10.352, 3.865], [4.024, 5.248, 2.84], [6.657, 10.398, 1.888], [5.732, 2.302, 7.341], [5.53, 8.486, 6.858], [1.948, 3.809, 9.848], [8.129, 6.335, 1.071], [5.453, 0.188, 4.815]], "In": [[1.416, 3.314, 2.543], [8.129, 8.531, 9.147]], "O": [[9.198, 1.747, 0.507], [1.393, 1.874, 7.058], [9.358, 8.934, 5.067], [4.016, 9.365, 7.43], [9.509, 1.772, 8.282], [7.337, 7.596, 10.786], [10.312, 4.194, 2.776], [1.305, 4.54, 0.67], [10.722, 6.621, 4.848], [2.092, 8.061, 10.338], [7.754, 3.042, 3.217], [9.091, 0.797, 5.244], [6.759, 3.699, 6.411], [2.363, 1.573, 2.024], [1.563, 2.345, 4.424], [4.661, 6.602, 3.982], [9.67, 3.333, 5.678], [2.254, 5.145, 6.291], [5.05, 6.621, 6.872], [2.976, 9.509, 2.887], [3.659, 0.418, 5.138], [0.516, 4.433, 8.726], [6.285, 5.202, 8.891], [3.986, 6.014, 1.185], [5.635, 8.881, 2.096], [4.837, 7.754, 9.754], [7.256, 7.786, 7.376], [6.535, 5.922, 1.878], [6.507, 1.189, 5.944], [10.275, 9.529, 7.57], [2.844, 2.27, 9.975], [1.346, 7.139, 2.08], [9.311, 6.908, 2.292], [1.811, 10.405, 8.608], [5.897, 0.782, 3.121], [1.165, 10.345, 5.496], [2.303, 7.785, 5.066], [7.515, 10.351, 8.213], [4.776, 0.868, 8.342], [5.086, 3.972, 3.58], [9.923, 7.357, 9.813], [8.596, 4.719, 0.211], [1.073, 7.506, 7.75], [7.897, 5.816, 4.958], [6.62, 0.307, 0.18], [8.908, 5.214, 7.793], [5.74, 9.172, 5.104], [0.841, 10.159, 0.413], [6.704, 2.326, 9.031], [9.387, 10.021, 10.075], [3.978, 2.556, 6.8], [2.865, 5.374, 9.223], [8.411, 10.134, 2.367], [3.864, 10.55, 0.012], [2.314, 4.972, 3.503], [0.147, 0.086, 3.023], [5.57, 2.968, 0.617]], "Zn": [[4.597, 6.112, 8.769], [6.45, 5.416, 3.777], [8.575, 10.189, 6.65], [4.434, 8.515, 3.707], [3.615, 6.375, 5.657], [9.905, 3.518, 7.626], [0.254, 0.672, 8.099], [2.339, 6.313, 0.279], [9.942, 0.018, 1.164], [10.772, 5.798, 1.669], [9.805, 4.903, 4.577], [2.163, 0.746, 0.249], [1.946, 8.894, 1.408], [6.762, 3.988, 10.269], [9.715, 5.488, 9.524], [8.868, 7.327, 4.116], [2.519, 3.308, 5.851], [5.876, 2.649, 2.463], [8.968, 3.231, 1.657], [0.132, 1.646, 5.542], [3.577, 9.199, 9.374]], "Zr": [[0.421, 8.923, 9.463], [8.203, 0.961, 9.642], [4.913, 1.364, 10.272], [7.132, 5.66, 7.096], [0.54, 8.507, 6.021], [3.125, 0.571, 7.161], [2.107, 0.316, 3.695], [5.46, 7.401, 0.802], [7.856, 2.542, 5.107]]}}, "run_times": ["r²SCAN response to a field in our DFT code, 4 runs (99 to 101 atoms): 26 to 32 s each on one H100."]}